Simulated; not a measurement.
{"formula": "PdCu3", "space_group": "Pm-3m", "property": "relaxed structure and ground state", "method": {"name": "r²SCANh", "program": "dft", "in_general": "The crystal is relaxed with density functional theory in a plane-wave PAW code, using r²SCANh, a hybrid of r²SCAN with a tenth of exact exchange, with spin. DFT starts from a learned potential's guess (PET-MAD or PET-OMat) where that lies near the starting structure, and from the starting structure too where the guess goes far. A few collinear magnetic orders are tried wherever a moment survives, and the relaxation keeps the starting symmetry unless such an order lowers it. All this is at 0 K, for perfectly ordered crystals, without zero-point energy, spin–orbit coupling, a Hubbard U or long-range dispersion forces. Here r²SCAN relaxes each crystal first and searches its magnetic orders. r²SCANh then relaxes it again on a coarser k-mesh, and its energy is corrected to the usual mesh by the change that r²SCAN shows between the two. That leaves an error of about 2 meV per atom in an insulator, and up to 20 in a metal. Where both functionals give a crystal no moments and a gap of over 0.15 eV, and r²SCAN shows that the coarser mesh displaces its structure, that is corrected in the same way."}, "notes": ["r²SCANh began from r²SCAN's result, and ran on a coarser k-mesh. Its energy is corrected to the usual mesh by the change that r²SCAN shows between the two, which in a metal leaves it uncertain by 5 to 20 meV per atom."], "structure": {"cell": {"a": 3.676}, "sites": [["Pd", "1a", 0, 0, 0], ["Cu", "3c", 0, 0.5, 0.5]], "relaxed_in": "r²SCANh", "starting_structure": "a measured one from the Crystallography Open Database", "before_relaxation": {"space_group": "Pm-3m", "cell": {"a": 3.69}, "sites": [["Pd", "1a", 0, 0, 0], ["Cu", "3c", 0, 0.5, 0.5]]}}, "values": {"volume_Å3_per_atom": 12.42, "density_g_per_cm3": 9.93, "formation_energy_eV_per_atom": -0.122, "band_gap_eV": 0.0, "magnetic_order": "none"}, "measured": ["Measured at an unlisted temperature: a = 3.690 Å (Wyckoff, The Structure of Crystals, second edition, 1931; COD 5910109). Cells that old were often given in kX units, and so may be 0.2% too short. The relaxed volume is 1.1% smaller."], "notes_on_the_results": {"notes": ["Relaxed PdCu₃: space group Pm-3m, 4 atoms in the primitive cell, 12.42 Å³ per atom, 9.93 g/cm³", "Neighbours: Pd has 12 Cu at 2.60 Å [cuboctahedron]. Cu has 4 Pd at 2.60 Å and 8 Cu at 2.60 Å [cuboctahedron]. The shortest Pd–Pd distance is 3.68 Å.", "Formation energy: −0.122 eV per atom, from fcc Pd (space group Fm-3m, ferromagnetic in the lowest state that our search found in r²SCANh, unlike the real metal) and fcc Cu (space group Fm-3m).", "Magnetism: no moments. No lower state with moments came from a search in r²SCAN, or from a start with high spins in r²SCANh.", "r²SCAN had relaxed the crystal to 12.39 Å³ per atom.", "Band gap (r²SCANh): none, so it is a metal."]}, "run_times": {"this_calculation": ["r²SCAN single point, 6 runs (4 atoms): from 3 s (686 k-points, light settings) to 5 s (4,394 k-points) on 4 vCPUs (AMD EPYC), summing to 23 s.", "r²SCAN relaxation, 2 runs (4 atoms): 6 s (686 k-points, 5 steps) and 9 s (4,394 k-points, 4 steps) on 4 vCPUs (AMD EPYC).", "r²SCANh single point, 3 runs (4 atoms, 500 k-points): from 21 s to 68 s (spin-polarised) on 16 vCPUs, summing to 2.5 min.", "r²SCANh relaxation (4 atoms, 500 k-points, 4 steps): 75 s on 16 vCPUs (Intel Xeon).", "Together these used 63 vCPU-minutes."]}}